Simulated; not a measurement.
{"formula": "MnWO4", "space_group": "P2/c", "property": "the band gap in LAK, TASK, mTASK or HLE17, semilocal stand-ins for a hybrid", "method": {"name": "a meta-GGA made for gaps, starting from the crystal as relaxed in r²SCAN+U (U = 1.7 eV on Mn and 3 eV on W)", "program": "VASP 6.6.1", "settings": {"functional": "HLE17"}, "run_in": "HLE17", "in_general": "Each meta-GGA is self-consistent on the ground state's structure and magnetic order, without spin–orbit coupling. Against measured gaps, our mean signed errors for s–p semiconductors and for insulators over 4.5 eV were: TASK +0.1 and −0.5 eV, mTASK +0.4 and +0.5, LAK −0.2 and −2.4, HLE17 −0.3 and −1.7, and r²SCAN −0.6 and −2.5. All were low for oxides with empty d shells, and TASK averaged −0.7 in oxides and fluorides. VASP gives the levels, and our own scripts find the band edges. Any check in GPAW calls Libxc through a wrapper of our own for LAK and HLE17, and makes some of its PAW files afresh.", "caveats": ["HLE17's authors scaled its exchange and correlation empirically, partly to match semiconductors' measured band gaps, and this crystal may have been among those used."]}, "values": {"band_gap_in_HLE17_in_eV": 2.37, "excess_of_the_least_direct_gap_over_the_band_gap_in_HLE17_in_eV": 0.1}, "structure": {"cell": {"a": 4.824, "b": 5.771, "c": 5, "beta": 91.1}, "sites": [["Mn", "2e", 0, 0.1816, 0.25], ["W", "2f", 0.5, 0.6799, 0.25], ["O", "4g", 0.2483, 0.1263, 0.6048], ["O", "4g", 0.2898, 0.3969, 0.0578]], "relaxed_in": "r²SCAN+U (U = 1.7 eV on Mn and 3 eV on W)", "starting_structure": "a measured one from the Crystallography Open Database"}, "notes_on_the_results": {"notes": ["Band gap in HLE17, by VASP, on the structure and in the magnetic order that r²SCAN+U gave: 2.37 eV, indirect. The least direct gap is 2.47 eV. That is in the zone of the magnetic cell, which is twice as large as the crystal's primitive cell and folds its bands.", "Band gap in r²SCAN+U itself, by our DFT code in the ground state: 2.58 eV, indirect.", "Moments within atomic spheres in HLE17: Mn 4.28 μB (r²SCAN+U has 4.18)."]}, "run_times": {"this_calculation": ["VASP, HLE17 ground state and band-edge search, including its r²SCAN start (24 atoms, 36 k-points, spin-polarised): 61 min on 16 vCPUs (AMD EPYC)."]}}